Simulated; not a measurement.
{"property": "capture of carriers at a defect's level", "host": "bixbyite In₂O₃", "formula": "In2O3", "space_group": "Ia-3", "defect": "Hf on a site of In next to an interstitial O", "symbol": "Hf_In–O_i", "level": "(0/-1)", "lies_on": "site 2 of In's 2 kinds (6 O at a mean 2.19 Å in the crystal)", "series": ["Capture at the levels of Hf_In–O_i in bixbyite In₂O₃", "Capture at the (0/-1) level of Hf_In in bixbyite In₂O₃, alone and with a neighbouring defect", "Capture at the (0/-1) level of O_i in bixbyite In₂O₃, alone and with a neighbouring defect"], "method": "Every value is calculated by DFT, and not measured, in our plane-wave PAW DFT code. Each is under its method's name: the screened hybrid HSE06; DD-r²SCAN, which is r²SCAN with a share of 1/ε∞ = 0.232 of unscreened exact exchange; the middle-range hybrid HISS; or plain r²SCAN, whose gap is too narrow. The cell has 160 sites, on r²SCAN's lattice, with one mean-value k-point and smooth cutoffs centred on 510 eV (HSE06 and HISS) and 540 eV (DD-r²SCAN and r²SCAN). Each charge's start came from a search of many sites, shapes and spins in r²SCAN and HSE06, on an earlier build. HSE06 relaxed those starts. To find two states that a downhill path joins, one charge's structure is then given the other charge and relaxed. Each method relaxed both states at those spins, and followed each along the line through the minima, with closed shells kept unpolarised. Lower electronic states were searched for at both minima's structures, and not at the other points. The points take a looser SCF tolerance than the default, which moved a test's energy by under 0.2 meV. Where the carrier leaves its orbital on the defect, the difference of the two curves is extended as a straight line. Levels have Kumagai and Oba's correction (Phys. Rev. B 89, 195205), and count from that method's own band edges. The ions beyond the cell are added, as a second vibration that a point charge displaces, to the relaxation energies, Huang–Rhys factors, light, barriers and cross-sections. Cross-sections follow Alkauskas, Yan and Van de Walle (Phys. Rev. B 90, 075202), on each method's anharmonic curves. All take HSE06's electron–phonon coupling with the bands within 26 meV of the edge, uncorrected for the cell's charge, and a point charge's Sommerfeld factor at HSE06's harmonic mean mass. That analysis is by our own code. There is no spin–orbit coupling, dispersion term, vibrational entropy or narrowing of the gap by vibrations.", "lab_check": {"result": "This kind missed most of the marks that were set before it was compared with measurements. Only its levels passed. The figures are HSE06's, mostly for Si, Ge and GaN, and no gate oxide or silicon nitride was checked.", "levels": "Passed in HSE06 and DD-r²SCAN, and missed in the other two. 55 of 57 were found, and missed by 0.13 eV on average (10% of the gap), and by up to 0.67. DD-r²SCAN's missed by 0.13, HISS's by 0.18 and r²SCAN's by 0.28. Differences within a host missed by 0.14 eV, which is 90% of their mean size, though those over 0.2 eV had the right sign in 93% of pairs. The only three in oxides (Ga₂O₃ and ZnO) were all about 0.4 eV too shallow (34 to 71% of their depth). HSE06's gaps of GaN and AlN are 8% too narrow, and the other hybrids' 5 to 16% too wide. Oxides' gaps may be further off.", "relaxation_energies": "Missed. 20 were too large by 0.17 eV on average (53% of the measured mean), as an offset and not a factor, and the other hybrids' were larger still. In GaN about 0.07 eV of that comes from how the measured ones are defined. Changes within a host were good to 28%, and those over 0.1 eV had the right sign in 96% of pairs. Ten phonon energies were 37% too low, largely as they leave out the ions beyond the cell.", "light": "Missed. All 16 energies were too low, by 0.45 eV on average (17%; DD-r²SCAN's missed by 12% and HISS's by 11%) and by up to 1.3 in ZnO, though changes over 0.2 eV within a host all had the right sign. Ten widths in GaN were within 11% on average, but their order was unreliable.", "cross_sections": "Missed badly. 30 of 44 got a value. The 16 that release under three times their relaxation energy were off by a median factor of 10, and by up to 10⁵. The other 14 were off by a median factor of about 6,000, and by up to 10¹⁰ or more, nearly all too low, as were all 7 at attractive centres.", "barriers": "Missed. The cross-sections' own had a value for only 11, which missed by 0.02 eV on average, or as much as their size. Of the 16 classical barriers on the curves, 8 were under 0.1 eV, and the rest were 0.12 to 2.3 eV. So a high barrier or a small cross-section here doesn't show that the real capture is slow."}, "known_error": "A random sample, of 69 levels of 25 defects, was repeated in HSE06 in a cell about twice as large, at one k-point. In gaps over 2 eV the levels moved by 0.3% of the gap on average, the relaxation energies by 1.5% of their mean and the barriers by 5% of theirs. In narrower gaps those were 1.3%, 7% and 27%, the last mostly in a few cases. Cross-sections typically moved under twofold, but at worst by over 10⁵ (in Ge). By the later, fuller set of those repeats, about one in nine distances between the minima, and one in seven Huang–Rhys factors, moved by 10% or more. Searching 26 crossings in all coordinates changed their barriers by about 20% of their mean, and lowered 5 by over 0.1 eV. In a small cell, VASP's HSE06 repeated 172 sums of the two relaxation energies to 0.3% of their mean in the wider gaps, and to 0.5% in the narrower. In one more it ended in another electronic state, and was 55% higher. A barrier that rests on an extended curve is rough. Searching 61 defects again, with three times the random moves, found a lower state at 7 of their 183 stable charges (4%).", "definitions": "Q is the mass-weighted distance along the straight line from the higher charge's minimum (x = 0) to the lower's (x = 1). A charge's relaxation energy is its energy at the other's structure above its own minimum. Its phonon energy is from the cell's curvature along Q about that minimum, and its Huang–Rhys factor counts the phonons in its relaxation. A barrier on the curves is the least classical energy at which the two states meet, with the carrier at its band's edge. Tunnelling or a crossing off the line can make a real activation energy far lower, and a repulsive centre's field adds to it. Marcus's is (released − λ)²/4λ, for the mean relaxation energy λ, where the two are within twofold. A capture is inverted if it releases more than the final charge's relaxation energy. Light's energies are vertical ones, between the level and that band's edge. They're given where they lie in the gap and both charges keep the carrier on the defect, and don't show that it glows. A width is at half height, for a Gaussian. It takes one vibration along the line for all those in the cell, and so is narrower than they would give wherever soft and stiff ones both take part. A cross-section is for direct capture by many phonons alone, into one final structure, and is the coefficient over √(3kT/m), with the density-of-states mass. It leaves out capture through excited or hydrogen-like states, other vibrations, Auger capture and light, so a real one can be far larger. The carrier is taken to be in its band, though many oxides trap holes by themselves. A host's atom between the sites, with an empty site beside it, has sometimes just swung aside by about 1 Å, with its bonds whole. A small v is a vacancy.", "notes_with_values_in_HSE06_unless_they_name_another_method": ["In this host HSE06 traps a hole with no defect, about 0.12 eV from its band's edge. So a defect binds one only by as much as its level is deeper than that.", "Some of these results are doubtful; see the notes after them."], "band_gap_eV": {"HSE06": 2.6, "DD-r²SCAN": 3.52, "HISS": 3.55, "r²SCAN": 1.67}, "level_above_valence_band_eV": {"HSE06": 1.75, "DD-r²SCAN": 2.23, "HISS": 2.14, "r²SCAN": 1.12}, "distance_between_the_minima_u½Å": {"HSE06": 4.85, "DD-r²SCAN": 4.87, "HISS": 4.82, "r²SCAN": 4.68}, "longest_move_of_an_atom_Å": {"HSE06": 0.62, "DD-r²SCAN": 0.61, "HISS": 0.6, "r²SCAN": 0.6}, "part_of_each_relaxation_energy_from_ions_beyond_the_cell_eV": 0.22, "states": [{"charge": 0, "net_spin_μB": 1, "structure_in_HSE06": "One O lies between the sites, with 1 Hf at 2.02 Å, 4 O at 2.10 to 2.72 Å and 2 In at 2.10 to 2.58 Å. One Hf lies on a 6-fold site of In, with 7 O at 2.02 to 2.22 Å. Those two atoms are 2.02 Å apart. Of the host's other atoms, these have drawn apart: In–O from 2.21 to 2.91 Å.", "relaxation_energy_eV": {"HSE06": 1.23, "DD-r²SCAN": 1.34, "HISS": 1.47, "r²SCAN": 0.88}, "phonon_energy_meV": {"HSE06": 23, "DD-r²SCAN": 23, "HISS": 25, "r²SCAN": 21}, "Huang_Rhys_factor": {"HSE06": 48.0, "DD-r²SCAN": 51.0, "HISS": 54.0, "r²SCAN": 35.0}}, {"charge": -1, "net_spin_μB": 0, "structure_in_HSE06": "One O lies between the sites, with 1 Hf at 2.02 Å, 3 In at 2.14 to 2.39 Å and 6 O at 2.46 to 2.67 Å. One Hf lies on a 6-fold site of In, with 7 O at 2.02 to 2.36 Å. Those two atoms are 2.02 Å apart.", "relaxation_energy_eV": {"HSE06": 1.84, "DD-r²SCAN": 1.94, "HISS": 2.08, "r²SCAN": 1.48}, "phonon_energy_meV": {"HSE06": 28, "DD-r²SCAN": 28, "HISS": 29, "r²SCAN": 26}, "Huang_Rhys_factor": {"HSE06": 62.0, "DD-r²SCAN": 65.0, "HISS": 68.0, "r²SCAN": 51.0}}], "electron_capture": {"reaction": "Hf_In–O_i(0) + e⁻ → Hf_In–O_i(-1)", "centre": "neutral", "energy_released_eV": {"HSE06": 0.86, "DD-r²SCAN": 1.28, "HISS": 1.41, "r²SCAN": 0.55}, "barrier_on_the_curves_eV": {"DD-r²SCAN": 0.05, "HISS": 0.05}, "Marcus's_barrier_eV": {"HSE06": 0.08, "DD-r²SCAN": 0.02, "HISS": 0.02, "r²SCAN": 0.09}, "absorbed_light_that_frees_the_carrier_eV": {"HSE06": 2.09, "DD-r²SCAN": 2.63, "HISS": 2.88, "r²SCAN": 1.43}, "direct_multiphonon_cross_section_at_300_K_cm²": {"HSE06": 1e-17, "DD-r²SCAN": 1.8e-16, "HISS": 1.9e-16, "r²SCAN": 4.4e-18}, "its_range_among_the_hybrids_in_decades": 1.3, "in_HSE06": {"coupling_eV_per_u½Å": 0.0086, "coupling_taken_at": "Hf_In–O_i(-1)", "Sommerfeld_factor_at_300_K": 1.0, "coefficient_at_300_K_cm³_per_s": 2.5e-10, "cross_section_cm²": {"150 K": 7.3e-19, "450 K": 2.7e-17}, "its_activation_energy_near_300_K_eV": 0.08}}, "hole_capture": {"reaction": "Hf_In–O_i(-1) + h⁺ → Hf_In–O_i(0)", "centre": "attractive", "energy_released_eV": {"HSE06": 1.75, "DD-r²SCAN": 2.23, "HISS": 2.14, "r²SCAN": 1.12}, "barrier_rests_on_an_extended_curve_in": "r²SCAN", "barrier_on_the_curves_eV": {"r²SCAN": 0.04}, "Marcus's_barrier_eV": {"HSE06": 0.01, "DD-r²SCAN": 0.05, "HISS": 0.02, "r²SCAN": 0.0}, "emitted_light_eV": {"HSE06": 0.52, "DD-r²SCAN": 0.89, "HISS": 0.66, "r²SCAN": 0.24}, "its_width_at_0_K_eV": {"HSE06": 0.36, "DD-r²SCAN": 0.38, "HISS": 0.4}, "doubts_on_the_cross_section": "With the coupling at Hf_In–O_i(-1) instead, HSE06 gives 3.6e-16 cm². A value over 8.5e-15 cm² passes what s-wave scattering allows at 300 K, so it only shows that the capture is very fast.", "direct_multiphonon_cross_section_at_300_K_cm²": {"HSE06": 1.7e-14, "DD-r²SCAN": 7.2e-17, "HISS": 4.5e-15, "r²SCAN": 2.5e-13}, "its_range_among_the_hybrids_in_decades": 2.4, "in_HSE06": {"coupling_eV_per_u½Å": 0.011, "coupling_taken_at": "Hf_In–O_i(0)", "Sommerfeld_factor_at_300_K": 33.0, "coefficient_at_300_K_cm³_per_s": 8.9e-08, "cross_section_cm²": {"150 K": 2e-14, "450 K": 2e-14}, "its_activation_energy_near_300_K_eV": 0.0}}, "agreement_between_methods": {"the_level_lies": {"in the gap's upper half": "HSE06, DD-r²SCAN, HISS and r²SCAN"}, "the_lower_barrier_on_the_curves_is": {"neither, within 0.05 eV or both too high": "HSE06", "the electron's": "DD-r²SCAN and HISS", "the hole's": "r²SCAN"}, "the_electron's_capture_is": {"not inverted": "HSE06, DD-r²SCAN, HISS and r²SCAN"}, "the_hole's_capture_is": {"inverted": "HSE06, DD-r²SCAN, HISS and r²SCAN"}, "range_of_λ_among_the_hybrids_as_percent_of_its_mean": 14}, "atoms_in_HSE06": {"orbital_that_takes_the_carrier": "By Löwdin's projections at x = 0.5 and one k-point, which can make like atoms differ, it has 45% on O1 (mostly p) and 34% on O2 (mostly p), and 1% on the half of the atoms that is furthest from the defect.", "bonds_and_near_distances_that_change_most_Å_from_0_to_-1": ["O1–In3 3.085 → 2.389", "O1–O2 2.10 → 2.51", "In2–O1 2.580 → 2.180", "In1–O2 2.912 → 2.600", "O7–Hf1 2.217 → 2.361", "In1–O10 2.177 → 2.321", "In2–O11 2.269 → 2.369"], "columns": "atom | place at x = 0, in Å from the defect's middle | move to x = 1, in Å | moments at x = 0 and 1, in μB | Bader charges likewise", "nearest_atoms": ["Hf1 | 0.15 -0.63 0.77 | -0.05 0.11 -0.11 | 0.00 0.00 | 2.75 2.76", "O1 | -0.15 0.63 -0.77 | -0.59 0.15 0.13 | 0.54 0.00 | -0.98 -1.32", "O2 | 1.66 0.70 0.28 | -0.03 0.06 -0.14 | 0.37 0.00 | -1.11 -1.34", "In1 | 0.48 2.34 -1.81 | -0.01 -0.14 0.14 | 0.00 0.00 | 1.99 2.00", "O3 | -0.86 0.88 1.84 | 0.05 0.00 0.10 | 0.00 0.00 | -1.35 -1.35", "O4 | -1.40 -1.50 -0.46 | 0.00 -0.09 -0.03 | 0.02 0.00 | -1.32 -1.33", "O5 | -0.97 -1.82 2.21 | 0.01 0.03 -0.04 | 0.00 0.00 | -1.36 -1.35", "O6 | 1.37 -1.86 -0.57 | -0.02 0.04 -0.02 | 0.00 0.00 | -1.35 -1.36", "O7 | 1.72 -1.38 2.15 | 0.02 0.02 -0.01 | 0.00 0.00 | -1.34 -1.34", "O8 | -1.01 1.39 -3.03 | 0.07 0.05 -0.07 | 0.02 0.00 | -1.29 -1.31", "In2 | -2.23 -0.22 -2.04 | 0.05 0.06 0.05 | 0.01 0.00 | 1.99 2.00", "O9 | -1.00 3.33 -0.63 | 0.02 0.08 -0.02 | 0.00 0.00 | -1.31 -1.31", "In3 | -2.26 2.26 0.78 | 0.09 -0.10 -0.10 | 0.00 0.00 | 1.99 2.00", "O10 | 1.35 3.65 -3.32 | -0.01 -0.02 0.03 | 0.00 0.00 | -1.31 -1.31", "O11 | -3.63 -1.82 -2.82 | -0.01 0.00 0.00 | 0.00 0.00 | -1.31 -1.31"]}, "curves_in_HSE06": {"columns": "x | Q in u½Å | the cell's energy in eV above its own minimum, of Hf_In–O_i(0) | of Hf_In–O_i(-1). Brackets mark a point that the curve leaves out, as one charge's electrons are changing their state there or before it, and a dash one that wasn't obtained.", "points": ["-1.25 | -6.08 | 2.562 | –", "-0.91 | -4.44 | 1.389 | –", "-0.61 | -2.97 | 0.612 | (3.107)", "-0.32 | -1.56 | 0.163 | (2.499)", "0.00 | 0.00 | 0.000 | 1.621", "0.17 | 0.81 | 0.038 | 1.156", "0.33 | 1.62 | 0.145 | 0.761", "0.50 | 2.42 | 0.309 | 0.444", "0.67 | 3.23 | 0.516 | 0.207", "0.83 | 4.04 | 0.753 | 0.055", "1.00 | 4.85 | 1.008 | 0.000", "1.27 | 6.17 | 1.495 | 0.177", "1.49 | 7.21 | (2.048) | 0.649", "1.68 | 8.16 | – | 1.454", "1.86 | 9.05 | – | 2.663"]}, "host_crystal": {"primitive_cell_Å": ["5.0785 5.0785 5.0785", "5.0785 -5.0785 -5.0785", "-5.0785 5.0785 -5.0785"], "supercell_matrix": [[-1, 1, 0], [-1, -1, -2], [-1, -2, -1]], "nearest_image_Å": 14.4, "means_over_directions_in_r²SCAN": {"optical_permittivity": 4.31, "static_permittivity": 10.5, "mean_longitudinal_optical_phonon_meV": 70}, "masses_of_one_band_and_valley_in_HSE06": {"electron": {"density_of_states": 0.22, "harmonic_mean": 0.22}, "hole": {"density_of_states": 5.0, "harmonic_mean": 4.4}}}, "notes_on_the_results": {"notes_with_values_in_HSE06_unless_they_name_another_method": ["Hf_In–O_i(0) is never the lowest charge (a negative U), by at least 0.32 eV: +1 and -1 are equal at 2.07 eV from the valence band's edge.", "In HSE06, DD-r²SCAN and r²SCAN an atom moves by over 0.6 Å, so one straight vibration describes the change only roughly."]}, "run_times": ["HSE06 relaxation and search for lower electronic states in our DFT code, 3 runs (161 atoms): 26 to 54 s each on one H100.", "HSE06 in our DFT code: both charges' relaxations, the points of both curves, and the searches for lower electronic states (161 atoms): 315 s on one H100.", "HSE06 relaxation of the perfect supercell, and band edges in the primitive cell, in our DFT code (160 atoms): 18 s on one H200.", "HSE06 electron–phonon couplings with the band edges in our DFT code (161 atoms): 249 s on one H100.", "DD-r²SCAN in our DFT code: both charges' relaxations, the points of both curves, and the searches for lower electronic states (161 atoms): 305 s on one H100.", "DD-r²SCAN relaxation of the perfect supercell, and band edges in the primitive cell, in our DFT code (160 atoms): 17 s on one H100.", "HISS in our DFT code: both charges' relaxations, the points of both curves, and the searches for lower electronic states (161 atoms): 282 s on one H100.", "HISS relaxation of the perfect supercell, and band edges in the primitive cell, in our DFT code (160 atoms): 38 s on one H200.", "r²SCAN in our DFT code: both charges' relaxations, the points of both curves, and the searches for lower electronic states (161 atoms): 1,083 s on 32 vCPUs (Intel Xeon 6975P-C).", "r²SCAN relaxation of the perfect supercell, and band edges in the primitive cell, in our DFT code (160 atoms): 28 s on 32 vCPUs (AMD EPYC)."]}